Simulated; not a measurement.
{"formula": "TiVWIr", "space_group": "F-43m", "property": "relaxed structure and formation energy", "method": {"name": "r²SCAN", "program": "dft", "known_error": "On alloys and other crystals with few anions or none in our tests, it missed measured formation enthalpies by 0.05 eV per atom and volumes by 1.5% on average. Its competing phases and elements may have used any of our builds. Put on one zero, their energies agreed within 0.13 meV per atom in nine of ten, but about one magnetic run in fifty ended in another state."}, "notes": ["A learned potential took the relaxation's first steps, and DFT finished it. No distortion of lower symmetry was looked for, except any that an order of spins or orbitals brings, so the crystal may be unstable against one.", "The values with spin–orbit coupling rest on a further run, with no atom moved. All the others leave it out.", "The hull is built from a list of measured and predicted phases of these elements, in the same method. Most of those were relaxed by a learned potential and then loosely by DFT, which in a few left the potential's cell as it was.", "In our tests the cohesive energies of 22 transition metals missed by 0.4 eV per atom on average, and a compound carries its elements' errors in proportion.", "The states at the Fermi level are averaged over about 0.1 eV.", "The formation energy is relative to ω-Ti (lower in r²SCAN than its usual form), bcc V, bcc W and fcc Ir.", "Our list of phases has no other structure of this formula, so none was compared."], "structure": {"cell": {"a": 6.145}, "sites": [["Ti", "4a", 0, 0, 0], ["V", "4b", 0.5, 0.5, 0.5], ["W", "4c", 0.25, 0.25, 0.25], ["Ir", "4d", 0.75, 0.75, 0.75]], "relaxed_in": "r²SCAN", "before_relaxation": {"source": "a calculated one from the Alexandria database", "space_group": "F-43m", "cell": {"a": 6.182}, "sites": [["Ti", "4a", 0, 0, 0], ["V", "4b", 0.5, 0.5, 0.5], ["W", "4c", 0.25, 0.25, 0.25], ["Ir", "4d", 0.75, 0.75, 0.75]]}}, "values": {"formation_energy_eV_per_atom": -0.478, "energy_above_hull_meV_per_atom": 86, "cohesive_energy_eV_per_atom": 6.59, "band_gap_eV": 0.0, "states_at_fermi_level_per_eV_per_atom": 0.21, "unenhanced_sommerfeld_coefficient_mJ_per_K2_per_mol_of_atoms": 0.5, "density_g_per_cm3": 13.59, "volume_Å3_per_atom": 14.51, "magnetic_order": "none", "formation_energy_with_spin_orbit_eV_per_atom": -0.474, "band_gap_with_spin_orbit_eV": 0.0, "states_at_fermi_level_with_spin_orbit_per_eV_per_atom": 0.1, "dimensions_of_bonding": 3, "is_polar": false, "nearest_neighbours_Å": {"Ti–Ir": 2.66, "Ti–W": 2.66, "V–W": 2.66}, "neighbours": {"Ti": "4 W at 2.66 Å, 4 Ir at 2.66 Å and 6 V at 3.07 Å", "V": "4 W at 2.66 Å, 4 Ir at 2.66 Å and 6 Ti at 3.07 Å", "W": "4 Ti at 2.66 Å, 4 V at 2.66 Å and 6 Ir at 3.07 Å", "Ir": "4 Ti at 2.66 Å, 4 V at 2.66 Å and 6 W at 3.07 Å"}, "lowest_mixture_of_other_formulas": [{"formula": "V2W7", "space_group": "P-3m1", "share_of_atoms": 0.321, "formation_energy_eV_per_atom": -0.087, "structure_is_by_analogy": true}, {"formula": "Ti3VIr2", "space_group": "P-3m1", "share_of_atoms": 0.268, "formation_energy_eV_per_atom": -0.799, "structure_is_by_analogy": true}, {"formula": "TiIr", "space_group": "Cmmm", "share_of_atoms": 0.232, "formation_energy_eV_per_atom": -0.957, "structure_is_from": "OQMD"}, {"formula": "V3Ir", "space_group": "Pm-3n", "share_of_atoms": 0.179, "formation_energy_eV_per_atom": -0.563, "structure_is_from": "the Materials Project"}], "energy_above_that_mixture_meV_per_atom": 86}, "notes_on_the_results": {"notes": ["No lower state came from starting with parallel or opposed spins.", "It has no gap, as the valence and conduction bands overlap, by at least 0.54 eV.", "With spin–orbit coupling it has no gap, as the valence and conduction bands overlap by at least 0.23 eV. Without it there is none, as they overlap by at least 0.54 eV. The two overlaps come from different k-points, so a change in them needn't all be the coupling's."]}, "run_times": {"relaxation_and_ground_state": ["The learned potential PET-OMat, first guess at the structure, which DFT may not use (4 atoms): 9 s on 4 vCPUs (AMD EPYC).", "r²SCAN single point, 7 runs: from 4 s (4 atoms, 6×6×6 k-mesh, spin-polarised) to 24 s (8 atoms, 256 k-points, spin-polarised, light settings) on 4 vCPUs, summing to 76 s.", "r²SCAN relaxation, 2 runs (4 atoms, 4 steps): 11 s (9×9×9 k-mesh) and 17 s (15×15×15 k-mesh) on 4 vCPUs (AMD EPYC).", "r²SCAN single point with band energies, 3 runs (4 atoms, 9×9×9 k-mesh): from 7 s (bands at 13 k-points) to 17 s (bands at 415 k-points) on 4 vCPUs, summing to 32 s.", "r²SCAN single point with density of states (4 atoms, 13×13×13 k-mesh): 10 s on 4 vCPUs (AMD EPYC).", "r²SCAN+SOC single point with density of states (4 atoms, 13×13×13 k-mesh): 11 s on 16 vCPUs (AMD EPYC).", "r²SCAN+SOC single point with band energies (4 atoms, 13×13×13 k-mesh, bands at 11 k-points): 34 s on 4 vCPUs (Intel Xeon).", "Together these used 16 vCPU-minutes."]}}